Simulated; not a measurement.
{"formula": "Sc4Pd2CuZn", "space_group": "R-3m", "property": "relaxed structure and formation energy", "method": {"name": "r²SCAN", "program": "dft", "known_error": "On alloys and other crystals with few anions or none in our tests, it missed measured formation enthalpies by 0.05 eV per atom and volumes by 1.5% on average."}, "notes": ["A learned potential took the relaxation's first steps, and DFT finished it. No distortion of lower symmetry was looked for, except any that an order of spins or orbitals brings, so the crystal may be unstable against one.", "The hull is built from a list of measured and predicted phases of these elements, in the same method. Most of those were relaxed by a learned potential and then loosely by DFT, which in a few left the potential's cell as it was.", "In our tests the cohesive energies of 22 transition metals missed by 0.4 eV per atom on average, and a compound carries its elements' errors in proportion.", "The states at the Fermi level are averaged over about 0.1 eV.", "A label such as Sc1 counts that element's sites, in the structure's order.", "Our list of phases has no other structure of this formula, so none was compared."], "structure": {"cell": {"a": 4.653, "c": 22.799}, "sites": [["Sc", "6c", 0, 0, 0.1226], ["Sc", "6c", 0, 0, 0.3729], ["Pd", "6c", 0, 0, 0.2473], ["Cu", "3a", 0, 0, 0], ["Zn", "3b", 0, 0, 0.5]], "relaxed_in": "r²SCAN", "before_relaxation": {"source": "a calculated one from the Alexandria database", "space_group": "R-3m", "cell": {"a": 4.681, "c": 22.998}, "sites": [["Sc", "6c", 0, 0, 0.1228], ["Sc", "6c", 0, 0, 0.3731], ["Pd", "6c", 0, 0, 0.2477], ["Cu", "3a", 0, 0, 0], ["Zn", "3b", 0, 0, 0.5]]}}, "values": {"formation_energy_eV_per_atom": -0.616, "energy_above_hull_meV_per_atom": 11, "cohesive_energy_eV_per_atom": 4.33, "band_gap_eV": 0.0, "states_at_fermi_level_per_eV_per_atom": 0.61, "unenhanced_sommerfeld_coefficient_mJ_per_K2_per_mol_of_atoms": 1.44, "density_g_per_cm3": 6.08, "volume_Å3_per_atom": 17.81, "magnetic_order": "none", "dimensions_of_bonding": 3, "is_polar": false, "nearest_neighbours_Å": {"Sc–Cu": 2.79, "Sc–Pd": 2.81, "Sc–Zn": 2.87}, "neighbours": {"Sc1": "1 Cu at 2.79 Å, 4 Pd (3 at 2.81 and 1 at 2.84 Å), 3 Zn at 2.87 Å and 6 Sc (3 at 3.29 and 3 at 3.35 Å)", "Sc2": "3 Cu at 2.83 Å, 4 Pd (1 at 2.86 and 3 at 2.89 Å), 1 Zn at 2.90 Å and 6 Sc (3 at 3.24 and 3 at 3.29 Å)", "Pd": "8 Sc at 2.81 to 2.89 Å, 3 Zn at 3.26 Å and 3 Cu at 3.33 Å", "Cu": "8 Sc (2 at 2.79 and 6 at 2.83 Å) and 6 Pd at 3.33 Å", "Zn": "8 Sc (6 at 2.87 and 2 at 2.90 Å) and 6 Pd at 3.26 Å"}, "lowest_mixture_of_other_formulas": [{"formula": "Sc3Pd2Zn", "space_group": "P4/mmm", "share_of_atoms": 0.75, "formation_energy_eV_per_atom": -0.746, "structure_is_from": "OQMD"}, {"formula": "ScCu", "space_group": "Pm-3m", "share_of_atoms": 0.25, "formation_energy_eV_per_atom": -0.27, "structure_is_from": "the Materials Project"}], "energy_above_that_mixture_meV_per_atom": 11}, "notes_on_the_results": {"notes": ["The formation energy is relative to hcp Sc (ferromagnetic in r²SCAN, unlike the real metal; the moments lower it by about 40 meV per atom), fcc Pd (ferromagnetic in r²SCAN, unlike the real metal; the moments lower it by about 10 meV per atom), fcc Cu and hcp Zn.", "No lower state came from starting with parallel or opposed spins."]}, "run_times": {"relaxation_and_ground_state": ["The learned potential PET-MAD, first guess at the structure, which DFT may not use (8 atoms): 10 s on 4 vCPUs (AMD EPYC).", "r²SCAN single point, 11 runs: from 6 s (8 atoms, 256 k-points, light settings) to 59 s (16 atoms, 128 k-points, spin-polarised, light settings) on 4 vCPUs, summing to 5.7 min.", "r²SCAN relaxation (8 atoms, 256 k-points, 5 steps): 27 s on 4 vCPUs (AMD EPYC).", "r²SCAN single point with band energies (8 atoms, 338 k-points, bands at 154 k-points): 24 s on 4 vCPUs (AMD EPYC).", "Together these used 27 vCPU-minutes."]}}